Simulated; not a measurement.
{"formula": "Si", "crystal": "Si", "space_group": "Fd-3m", "property": "how much a point defect lowers the lattice thermal conductivity", "of": {"defect": "Se on Si's site", "site": "8a (0.125, 0.125, 0.125)", "charge": 0, "unpaired_electrons": 0, "guest's_distance_from_that_site_in_r²SCAN_Å": 0.0, "masses_amu": {"Se": 79.0, "Si": 28.1}, "1e20_per_cm3_as_percent_of_the_atoms": 0.2}, "series": ["Defects on Si's site in Si, at a charge of 0, as scatterers of heat", "Se on Si's site in Si, at each charge, as a scatterer of heat", "Se on Si's site in different crystals, at a charge of 0, as a scatterer of heat"], "method": {"programs": "VASP 6.6.1 for the forces, phono3py 4.13 for three-phonon scattering and the Boltzmann equation, FourPhonon 1.3 for four-phonon scattering, and our own scripts for the sum over the three lowest branches, isotope scattering (by Tamura's formula), relaxations, force constants and T-matrix", "steps": ["The defect's spin and starting structure were taken from a separate search of ours in VASP, among several structures. By that search's energies in r²SCAN, set against HSE06's band edges, this is its stable charge for Fermi levels from 0.84 to 1.14 eV above the valence-band top, in a gap of 1.14 eV.", "It was relaxed in r²SCAN in supercells of 64 and 216 sites, and from r²SCAN's structure in HSE06 and in PBEsol in 64, each at that method's own lattice constants. Since one k-point can distort a defect in the small supercell, r²SCAN relaxed it there with 4 symmetric ones, and the force that one alone then leaves was taken out of the other two methods' relaxations. Its distances and stretching constants are given for the large supercell in r²SCAN, and for the small one in the other two.", "In each of those, force constants were calculated for the guest and its first neighbours, and for any far-moved or spin-bearing atoms and their neighbours, by moves of ±0.02 Å, with symmetry used for equivalent atoms. In r²SCAN's small supercell that was done for the nearest 17 atoms, out to about the second neighbours, and every method takes the outer ones' part from there. HSE06 and PBEsol take the change from the small supercell to the large one from r²SCAN. Further out, to about 11 Å, the change in the force constants comes from the defect's strain and the pure crystal's third-order constants.", "Each phonon's rate of scattering is the T-matrix's, which holds to all orders for one defect in an endless crystal (after Mingo and others, 2010). It's averaged over the defect's orientations, multiplied by the concentration, and added to the phonon's other rates. A rate that is given for a frequency is a weighted mean over the phonons within about 12% of it, each scaled to it as the fourth power (or within about 20% and as the square, for the pure crystal's). So near a sharp resonance it can be far from the rate at that very frequency. Mass and bonds interfere, so their separate parts don't add up to the whole. A resonance here is a frequency at which one scattering channel's phase shift rises through an odd multiple of π/2, where that channel scatters as strongly as it can. It may be sharp or very broad, and is counted only if the shift goes on by at least 0.1π before it falls back. The shifts are found with the crystal's spectrum smoothed over about 0.2% of its highest frequency, so a resonance that needs a sharper feature of that spectrum, such as a flat band's edge, isn't counted. In 200 tests on coarser grids of frequencies and wavevectors, 96% gave the same result within 3%. In the others the lowest resonance moved by up to 60%, or was found on only one grid.", "The pure crystal was relaxed in each method, at 0 K and with no thermal expansion. HSE06's was relaxed in r²SCAN with the hybrid's change in the forces and stress added, as found in a supercell of 64 atoms.", "Its harmonic force constants come from moving each atom by ±0.02 Å, in r²SCAN in a supercell of 216 atoms. HSE06's and PBEsol's are those, plus the method's own difference from r²SCAN in 64 atoms. Each supercell has one k-point, away from Γ, and a cutoff of 420 eV.", "Its third- and fourth-order constants were fitted to the forces in small, randomly shaken supercells, in r²SCAN and in PBEsol. HSE06 has no fit of its own. It takes r²SCAN's, with the third order multiplied by 1.02, the ratio of the two methods' cubic forces in one shaken supercell.", "The conductivity is the lattice's alone, with three-phonon, four-phonon and natural isotope scattering, and is a mean over directions unless one is named. Relaxation times were summed over a mesh of 29,791 wavevectors, except in the three lowest branches, which our own script summed over 6,000 distinct ones that crowd towards Γ. There the three- and four-phonon rates are interpolated, with the three-phonon ones near Γ calculated on meshes two and four times as fine. For longer waves than were calculated, both are taken to fall as the square of the frequency. What the full solution of the Boltzmann equation adds to the relaxation times' result was taken from a mesh of 9,261 wavevectors, and the tunnelling between branches was added."], "known_error": "This method missed our pass mark against measurements at 300 K. For 11 impurities that give few free carriers, r²SCAN's added thermal resistivity is typically off by a factor of 1.6, either way, where the mark was 1.5. The worst three are off by 2.5 to 3, and the conductivity itself typically by 22%. Of 21 pairs of their samples that differ clearly, 15 are in the right order. A twelfth impurity gave no result. The change in the force constants is cut off beyond the nearest atoms, in every method alike. Against r²SCAN's own forces for a frozen sound wave, on ten dopants, that put the bonds' part of the scattering off by about 10% in the middle of the acoustic band, and by a typical factor of 1.5 (2.7 at worst) at the lowest frequencies tested, either way. Against published calculations of 12 defects, r²SCAN's added resistivity is within 40% for nine. For three shallow dopants it's about two to four times smaller than theirs, which we haven't explained."}, "results": {"r²SCAN": {"mean_conductivity_at_300_K_W_per_m_K": {"pure": 159, "1e17 per cm³": 158, "1e18 per cm³": 152, "1e19 per cm³": 122, "1e20 per cm³": 62.2, "1e21 per cm³": 19.6}, "defects_per_cm3_that_lower_it_by": {"a tenth": 2.9e+18, "half": 5.3e+19}, "with_1e20_defects_per_cm3": {"fall_at_300_K_percent": 61, "added_thermal_resistivity_at_300_K_m_K_per_kW": 9.8, "conductivity_at_300_K_with_part_of_the_scattering_W_per_m_K": {"the change of mass alone": 93.6, "the change of the bonds alone": 75.6}, "other_conductivities_W_per_m_K": {"at 200 K": {"pure": 285, "with_defects": 85.8}, "at 400 K": {"pure": 110, "with_defects": 50.2}, "at 600 K": {"pure": 67.1, "with_defects": 36.5}, "with boundaries that limit free paths to 20 nm, at 300 K": {"pure": 17.9, "with_defects": 12.5}, "with boundaries that limit free paths to 100 nm, at 300 K": {"pure": 46.2, "with_defects": 21.8}, "with boundaries that limit free paths to 1000 nm, at 300 K": {"pure": 95.0, "with_defects": 32.7}}, "below_which_half_of_the_heat_is_carried_by_relaxation_times_at_300_K": {"frequency_THz": {"pure": 3.1}, "free_path_nm": {"pure": 370}}, "mean_scattering_rates_of_phonons_at_300_K_per_ns": {"1 THz": {"by_their_mass_alone": 0.095, "in_the_pure_crystal": 0.95}, "1.5 THz": {"by_their_mass_alone": 0.58, "in_the_pure_crystal": 2.5}, "2 THz": {"by_their_mass_alone": 2.5, "in_the_pure_crystal": 5.5}, "3 THz": {"by_their_mass_alone": 56, "in_the_pure_crystal": 14}, "4 THz": {"by_their_mass_alone": 89, "in_the_pure_crystal": 41}, "6 THz": {"by_their_mass_alone": 43, "in_the_pure_crystal": 53}}}, "lowest_resonance": {"frequency_THz": 3.0}, "the_guest's_neighbours": [{"to": "4 Si", "distance_Å": 2.55, "stretching_constant_eV_per_Å2": 1.8}], "Si's_neighbours_in_the_pure_crystal": [{"to": "4 Si", "distance_Å": 2.36, "stretching_constant_eV_per_Å2": 7.8}], "principal_stiffnesses_against_moving_that_atom_alone_eV_per_Å2": {"Se": [6.4, 6.4, 6.4], "Si in the pure crystal": [13.8, 13.8, 13.8]}}, "HSE06": {"mean_conductivity_at_300_K_W_per_m_K": {"pure": 167, "1e17 per cm³": 167, "1e18 per cm³": 160, "1e19 per cm³": 128, "1e20 per cm³": 64.6, "1e21 per cm³": 20.1}, "defects_per_cm3_that_lower_it_by": {"a tenth": 2.8e+18, "half": 5.1e+19}, "with_1e20_defects_per_cm3": {"fall_at_300_K_percent": 61, "added_thermal_resistivity_at_300_K_m_K_per_kW": 9.5, "conductivity_at_300_K_with_part_of_the_scattering_W_per_m_K": {"the change of mass alone": 98.3, "the change of the bonds alone": 78.1}, "other_conductivities_W_per_m_K": {"at 200 K": {"pure": 302, "with_defects": 89.0}, "at 400 K": {"pure": 116, "with_defects": 52.4}, "at 600 K": {"pure": 70.9, "with_defects": 38.3}, "with boundaries that limit free paths to 20 nm, at 300 K": {"pure": 18.1, "with_defects": 12.6}, "with boundaries that limit free paths to 100 nm, at 300 K": {"pure": 46.6, "with_defects": 22.1}, "with boundaries that limit free paths to 1000 nm, at 300 K": {"pure": 97.0, "with_defects": 33.1}}, "below_which_half_of_the_heat_is_carried_by_relaxation_times_at_300_K": {"frequency_THz": {"pure": 3.0}, "free_path_nm": {"pure": 440}}, "mean_scattering_rates_of_phonons_at_300_K_per_ns": {"1 THz": {"by_their_mass_alone": 0.093, "in_the_pure_crystal": 0.88}, "1.5 THz": {"by_their_mass_alone": 0.57, "in_the_pure_crystal": 2.3}, "2 THz": {"by_their_mass_alone": 2.5, "in_the_pure_crystal": 5.0}, "3 THz": {"by_their_mass_alone": 57, "in_the_pure_crystal": 13}, "4 THz": {"by_their_mass_alone": 87, "in_the_pure_crystal": 39}, "6 THz": {"by_their_mass_alone": 43, "in_the_pure_crystal": 56}}}, "lowest_resonance": {"frequency_THz": 3.0}, "the_guest's_neighbours": [{"to": "4 Si", "distance_Å": 2.53, "stretching_constant_eV_per_Å2": 2.1}], "Si's_neighbours_in_the_pure_crystal": [{"to": "4 Si", "distance_Å": 2.35, "stretching_constant_eV_per_Å2": 8.1}], "principal_stiffnesses_against_moving_that_atom_alone_eV_per_Å2": {"Se": [6.8, 6.8, 6.8], "Si in the pure crystal": [14.3, 14.3, 14.3]}}, "PBEsol": {"mean_conductivity_at_300_K_W_per_m_K": {"pure": 127, "1e17 per cm³": 127, "1e18 per cm³": 123, "1e19 per cm³": 101, "1e20 per cm³": 55.2, "1e21 per cm³": 18.2}, "defects_per_cm3_that_lower_it_by": {"a tenth": 3.5e+18, "half": 6.7e+19}, "with_1e20_defects_per_cm3": {"fall_at_300_K_percent": 57, "added_thermal_resistivity_at_300_K_m_K_per_kW": 10, "conductivity_at_300_K_with_part_of_the_scattering_W_per_m_K": {"the change of mass alone": 79.4, "the change of the bonds alone": 66.8}, "other_conductivities_W_per_m_K": {"at 200 K": {"pure": 231, "with_defects": 77.2}, "at 400 K": {"pure": 87.3, "with_defects": 43.8}, "at 600 K": {"pure": 52.9, "with_defects": 31.3}, "with boundaries that limit free paths to 20 nm, at 300 K": {"pure": 15.3, "with_defects": 11.2}, "with boundaries that limit free paths to 100 nm, at 300 K": {"pure": 36.2, "with_defects": 19.2}, "with boundaries that limit free paths to 1000 nm, at 300 K": {"pure": 73.1, "with_defects": 28.9}}, "below_which_half_of_the_heat_is_carried_by_relaxation_times_at_300_K": {"frequency_THz": {"pure": 2.6}, "free_path_nm": {"pure": 540}}, "mean_scattering_rates_of_phonons_at_300_K_per_ns": {"1 THz": {"by_their_mass_alone": 0.12, "in_the_pure_crystal": 1.1}, "1.5 THz": {"by_their_mass_alone": 0.77}, "2 THz": {"by_their_mass_alone": 3.8, "in_the_pure_crystal": 6.3}, "3 THz": {"in_the_pure_crystal": 21}, "4 THz": {"by_their_mass_alone": 53, "in_the_pure_crystal": 66}, "6 THz": {"by_their_mass_alone": 36}}}, "lowest_resonance": {"frequency_THz": 2.7}, "the_guest's_neighbours": [{"to": "4 Si", "distance_Å": 2.54, "stretching_constant_eV_per_Å2": 2.3}], "Si's_neighbours_in_the_pure_crystal": [{"to": "4 Si", "distance_Å": 2.35, "stretching_constant_eV_per_Å2": 7.7}], "principal_stiffnesses_against_moving_that_atom_alone_eV_per_Å2": {"Se": [6.4, 6.4, 6.4], "Si in the pure crystal": [13.1, 13.1, 13.1]}}}, "structure": {"host": {"cell_in_Å": {"r²SCAN": {"a": 5.44}, "HSE06": {"a": 5.432}, "PBEsol": {"a": 5.436}}, "sites_in_r²SCAN": [["Si", "8a", 0.125, 0.125, 0.125]], "origin_choice": 2, "starting_structure": "a measured one from the Crystallography Open Database"}, "the_guest's_place_in_r²SCAN_as_fractions_of_the_cell": [0.125, 0.125, 0.125], "nearby_atoms_in_r²SCAN_in_Å_from_the_guest_with_x_along_a_and_y_in_the_plane_of_a_and_b": [["Se", 0.0, 0.0, 0.0], ["Si", 1.47, -1.47, 1.47], ["Si", 1.47, 1.47, -1.47], ["Si", -1.47, 1.47, 1.47], ["Si", -1.47, -1.47, -1.47], ["Si", 0.02, 2.74, 2.74], ["Si", 0.02, -2.74, -2.74], ["Si", -2.74, -2.74, 0.02], ["Si", -2.74, -0.02, 2.74], ["Si", 2.74, 2.74, 0.02], ["Si", 2.74, -0.02, -2.74], ["Si", -0.02, 2.74, -2.74], ["Si", -2.74, 0.02, -2.74], ["Si", -2.74, 2.74, -0.02], ["Si", -0.02, -2.74, 2.74], ["Si", 2.74, -2.74, -0.02], ["Si", 2.74, 0.02, 2.74]]}, "notes": {"on all the methods": ["These values are for this defect alone, spread at random, with no clusters or precipitates. The higher concentrations may be far more than the crystal can dissolve.", "Spin–orbit coupling is left out.", "In r²SCAN, the added resistivity at 1e20 per cm³ changes by 2.5% without the finest mesh of wavevectors, by relaxation times, and by 0.35% if the second neighbours' own force constants come from the strain alone.", "The pure crystal's own force constants and scattering rates were calculated once beforehand, in 83 core-hours, which the runs below leave out."], "on r²SCAN": ["Its highest filled level lies only 0.33 eV below the lowest empty one of that spin. The force constants are sensitive to that gap, and phonons may also scatter by exciting the electrons, which is left out.", "Left free, it lost some of the symmetry of r²SCAN's structure in the small supercell, but gained only 10 meV by that. The single k-point lacks that symmetry too and is the likely cause, so it was relaxed again with the symmetry held, and that is the structure used."], "on HSE06": ["Force constants that should be equal differ from their mean by up to 0.51 eV/Å², or 3.6% of a host atom's stiffness, so they are rough."], "on PBEsol": ["Force constants that should be equal differ from their mean by up to 0.41 eV/Å², or 3.1% of a host atom's stiffness, so they are rough.", "Its highest filled level lies only 0.37 eV below the lowest empty one of that spin. The force constants are sensitive to that gap, and phonons may also scatter by exciting the electrons, which is left out.", "Left free, it lost some of the symmetry of r²SCAN's structure in the small supercell, but gained only 1 meV by that. The single k-point lacks that symmetry too and is the likely cause, so it was relaxed again with the symmetry held, and that is the structure used."]}, "run_times": ["r²SCAN relaxation in VASP, 3 runs (64 to 216 atoms): 323 to 971 s each on 32 vCPUs (AMD EPYC).", "r²SCAN relaxation in VASP (64 atoms): 49 s on 16 vCPUs (AMD EPYC).", "r²SCAN force constants in VASP, 3 runs (64 atoms): 131 to 1,540 s each on 16 vCPUs (AMD EPYC).", "the change in the force constants, and the supercell's stability, 7 runs: 2 s each on 4 vCPUs (AMD EPYC).", "r²SCAN force constants in VASP, 2 runs (216 atoms): 930 to 1,144 s each on 32 vCPUs (AMD EPYC).", "the T-matrix, and the Boltzmann equation in phono3py, 3 runs: 316 to 905 s each on 16 vCPUs (AMD EPYC, Intel Xeon).", "the scattering's phase shifts, for any resonances, 3 runs: 50 to 92 s each on 16 vCPUs (AMD EPYC).", "HSE06 relaxation in VASP (64 atoms): 304 s on 16 vCPUs (AMD EPYC).", "HSE06 force constants in VASP, 2 runs (64 atoms): 1,151 to 1,235 s each on 16 vCPUs (AMD EPYC).", "PBEsol relaxation in VASP, 2 runs (64 atoms): 35 to 71 s each on 16 vCPUs (AMD EPYC, Intel Xeon).", "PBEsol force constants in VASP, 2 runs (64 atoms): 148 to 192 s each on 16 vCPUs (Intel Xeon)."]}